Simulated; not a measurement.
{"formula": "CaPdZn4", "space_group": "F-43m", "property": "plasma frequency and Fermi velocity", "method": {"name": "r²SCAN", "program": "The DFT code and BoltzTraP2 26.3.1", "known_error": "In our tests on 28 metals, its plasma frequencies missed the measured ones by 13% in the median and were mostly too high, most of all in the magnets Fe and FeSn, at 1.7 and 2.6 times the measured."}, "notes": ["BoltzTraP2 interpolated the bands from 195 irreducible k-points. The sums over the Fermi surface are at 300 K, without spin–orbit coupling. The plasma frequency is Drude's, unscreened. All electrons are taken to have one mean free path λ, which isn't calculated. Correlations that make electrons heavier are left out."], "structure": {"cell": {"a": 7.243}, "sites": [["Ca", "4a", 0, 0, 0], ["Pd", "4c", 0.25, 0.25, 0.25], ["Zn", "16e", 0.6235, 0.6235, 0.6235]], "relaxed_in": "r²SCAN", "starting_structure": "a calculated one from the Alexandria database"}, "values": {"plasma_frequency_eV": 1.63, "rms_fermi_velocity_1e5_m_per_s": 5.4, "resistivity_times_mean_free_path_1e-16_ohm_m2": 107}, "ground_state": {"method": "r²SCAN", "program": "dft", "energy_above_hull_meV_per_atom": 25, "magnetic_order": "none"}, "notes_on_the_results": {"notes": ["On their own k-mesh, these sums have 0.055 states per eV and atom at the Fermi level."]}, "run_times": {"this_property": ["r²SCAN single point with band energies, 5 runs (6 atoms, 8×8×8 k-mesh): from 10 s (bands at 35 k-points) to 31 s (bands at 320 k-points) on 4 vCPUs (AMD EPYC), summing to 1.7 min.", "BoltzTraP2, band interpolation and Boltzmann transport, 3 runs (6 atoms, 2 bands): from 5 s (35 irreducible k-points) to 5 s (195 irreducible k-points) on 4 vCPUs, summing to 15 s.", "Together these used 7.9 vCPU-minutes."]}}